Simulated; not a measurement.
{"formula": "BaV2MoO8", "space_group": "C2/m", "property": "band gap and magnetic moments under pressure", "method": {"name": "r²SCAN+U (U = 1 eV on V and 2.7 eV on Mo), from cells of slightly less and more volume with the shape and atoms relaxed, at 0 K", "program": "dft", "known_error": "In our tests of r²SCAN on nine mostly stiff crystals without moments, the gap's dE/d ln V was on average 1.0 eV from the measured one and its dE/dP 7 meV per GPa, though a soft crystal's error per GPa can be many times that, and those tests say nothing of a magnet's slopes."}, "notes": ["The remaining notes are on the crystal's structure and ground state.", "The gap in r²SCAN+U may be too narrow, but a U on Mo or W can also open a gap in a crystal that is really a metal.", "r²SCAN+U can choose the wrong magnetic order, or give one to a crystal that really has none.", "With a U, an order of the d orbitals can distort a crystal far more than it really does."], "caution": "Some of these results are doubtful; see the notes after them.", "values": {"gap_slope_with_pressure_meV_per_GPa": null, "gap_slope_with_log_volume_eV": null, "least_direct_gap_slope_with_log_volume_eV": 1.09, "log_moment_slope_with_log_volume": 0.18, "hydrostatic_bulk_modulus_GPa": 71.0}, "structure": {"cell": {"a": 9.639, "b": 5.523, "c": 7.252, "beta": 90.75}, "sites": [["Ba", "2a", 0, 0, 0], ["V", "4i", 0.3329, 0, 0.7469], ["Mo", "2c", 0, 0, 0.5], ["O", "4i", 0.1606, 0, 0.6728], ["O", "4i", 0.3357, 0, 0.9737], ["O", "8j", 0.0833, 0.2417, 0.3258]], "relaxed_in": "r²SCAN+U (U = 1 eV on V and 2.7 eV on Mo)", "starting_structure": "a calculated one from the Alexandria database"}, "ground_state": {"method": "r²SCAN+U", "program": "dft", "energy_above_hull_meV_per_atom": 25, "band_gap_eV": 1.26, "magnetic_order": "antiferromagnetic"}, "notes_on_the_results": {"notes": ["With 2% less and more volume (steps of 0.02 in ln V), and the shape and atoms relaxed, in the same magnetic order, the pressure changes by +1.51 and −1.33 GPa, which is a bulk modulus of 71.0 GPa. Each 1% of volume changes a by 0.21%, b by 0.26% and c by 0.53%, and the angles too.", "The r²SCAN+U gap changes by −23 meV when squeezed and by +8 meV when stretched. Those make no single slope, as the top of the valence bands moves to another k-point when stretched. The squeezed side alone gives a dE/d ln V of 1.16 eV and the stretched side 0.40, and neither counts as a result.", "The least direct gap changes by −22 meV when squeezed and by +22 meV when stretched, so its dE/d ln V is 1.09 eV and its dE/dP is −15.3 meV per GPa.", "The integral of the spin density's size, which is 0.17 μB per atom, changes by −0.35% when squeezed and by +0.38% when stretched, so d ln m/d ln V is 0.18.", "Its elastic constants didn't settle whether the structure is mechanically stable, and these results are for it with its symmetry kept.", "The remaining notes are on the crystal's structure and ground state.", "The crystal's relaxation began in space group P-3m1 with 12 atoms in the primitive cell, and didn't keep that symmetry."]}, "run_times": {"this_property": ["r²SCAN+U relaxation in a fixed cell, 7 runs (24 atoms, 108 k-points, spin-polarised): from 24 s (1 step) to 73 s (6 steps) on 16 vCPUs (AMD EPYC), summing to 5.6 min.", "r²SCAN+U single point with band energies, 3 runs (24 atoms, 108 k-points, bands at 35 k-points, spin-polarised): 25 to 32 s each on 16 vCPUs (AMD EPYC), summing to 82 s.", "Together these used 1.9 vCPU-hours."]}}